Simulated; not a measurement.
{"formula": "KNbS2", "space_group": "P6_3/mmc", "property": "infrared spectrum", "method": {"name": "r²SCAN, from the harmonic vibrations at Γ and the Born charges", "program": "dft", "known_error": "In our tests of r²SCAN on 200 measured infrared and Raman lines of 41 crystals, half of the frequencies were within 1.6% and nine in ten within 7%, soft ones worst, but no intensity was compared with a measurement."}, "notes": ["By symmetry, the optical modes are A1g + E1g + 2E2g, seen in Raman spectra alone; 2A2u + 2E1u, seen in infrared spectra alone; and 2B1g + 2B2u + 2E2u, seen in neither.", "Only a few kinds of bond are examined in naming a mode's motion, so it may also stretch others.", "The lines are at their harmonic, transverse frequencies. Stability away from Γ wasn't calculated. Intensities are areas, averaged over directions and for a mole of the formula as it's written. A relative one has the largest as 100, and is null where symmetry forbids the line. Brackets give the direction of the field that is absorbed. Only the main shares of the kinetic energy are given."], "structure": {"cell": {"a": 3.463, "c": 15.542}, "sites": [["K", "2a", 0, 0, 0], ["Nb", "2b", 0, 0, 0.25], ["S", "4f", "1/3", "2/3", 0.1512]], "relaxed_in": "r²SCAN", "starting_structure": "a calculated one from the Materials Project"}, "values": {"infrared_active_lines": 4, "strongest_line_cm-1": 194, "its_intensity_km_per_mol": 119, "total_intensity_km_per_mol": 210, "highest_polar_longitudinal_frequency_cm-1": 410, "lines": [{"frequency_cm-1": 53, "symmetry": "E2g", "relative_intensity": null, "raman_active": true, "kinetic_energy": "Nb 62%, S 38%"}, {"frequency_cm-1": 98, "symmetry": "E2u", "relative_intensity": null, "raman_active": false, "kinetic_energy": "K 98%"}, {"frequency_cm-1": 102, "symmetry": "B1g", "relative_intensity": null, "raman_active": false, "kinetic_energy": "Nb 65%, S 35%"}, {"frequency_cm-1": 114, "symmetry": "E1u (⊥ c)", "relative_intensity": 36, "raman_active": false, "kinetic_energy": "K 80%"}, {"frequency_cm-1": 192, "symmetry": "B2u", "relative_intensity": null, "raman_active": false, "kinetic_energy": "K 94%"}, {"frequency_cm-1": 194, "symmetry": "A2u (∥ c)", "relative_intensity": 100, "raman_active": false, "kinetic_energy": "K 79%, Nb 17%"}, {"frequency_cm-1": 256, "symmetry": "E1g", "relative_intensity": null, "raman_active": true, "kinetic_energy": "S 100%", "motion": "stretches Nb–S"}, {"frequency_cm-1": 258, "symmetry": "E2u", "relative_intensity": null, "raman_active": false, "kinetic_energy": "S 98%", "motion": "stretches Nb–S"}, {"frequency_cm-1": 335, "symmetry": "E1u (⊥ c)", "relative_intensity": 7, "raman_active": false, "kinetic_energy": "S 62%, Nb 38%", "motion": "stretches Nb–S"}, {"frequency_cm-1": 335, "symmetry": "E2g", "relative_intensity": null, "raman_active": true, "kinetic_energy": "S 62%, Nb 38%", "motion": "stretches Nb–S"}, {"frequency_cm-1": 377, "symmetry": "A1g", "relative_intensity": null, "raman_active": true, "kinetic_energy": "S 100%", "motion": "stretches Nb–S"}, {"frequency_cm-1": 385, "symmetry": "B2u", "relative_intensity": null, "raman_active": false, "kinetic_energy": "S 94%", "motion": "stretches Nb–S"}, {"frequency_cm-1": 403, "symmetry": "A2u (∥ c)", "relative_intensity": 34, "raman_active": false, "kinetic_energy": "S 63%, Nb 36%", "motion": "stretches Nb–S"}, {"frequency_cm-1": 407, "symmetry": "B1g", "relative_intensity": null, "raman_active": false, "kinetic_energy": "S 65%, Nb 35%", "motion": "stretches Nb–S"}]}, "ground_state": {"method": "r²SCAN", "program": "dft", "energy_above_hull_meV_per_atom": 0, "magnetic_order": "none"}, "notes_on_the_results": {"notes": ["The Born charges, as means over directions and each element's atoms, are 1.25 for K, −0.17 for Nb and −0.54 for S. A line's dipole needn't follow from the mean Born charges, since their principal values run from 0.85 to 2.06 for K and from −0.93 to −0.35 for S.", "The remaining notes are on the crystal's structure and ground state.", "At its size, the gap in r²SCAN is typically 20 to 40% too narrow, by our tests, and can be under half the real one."]}, "run_times": {"this_property": ["r²SCAN DFPT Γ-point phonons, permittivity and Born charges with their ground state (8 atoms, 162 k-points, further k-points of its own for the field's response): 16 s on 16 vCPUs (AMD EPYC)."]}}